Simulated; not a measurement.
{"formula": "Ag2CuAsO4", "space_group": "P1", "property": "point defect", "of": {"defect": "Sr on Ag's site", "site": ["Ag", "1a", 0.1661, 0.7502, 0.5344]}, "method": {"name": "r²SCAN supercell at one k-point, searched from several starting structures in PBEsol, corrected for its size, and set against HSE06's band edges", "program": "VASP 6.6.1, with our DFT code for the band edges and the permittivity, and pydefect 0.10.1 for the correction", "known_error": "Twenty donors' levels were 0.15 eV from measured ones on average, but the seven deeper than 0.1 eV were 0.4 off and the worst 1.4; formation energies were 0.5 eV off for Schottky and Frenkel pairs, nearly all in halides, and a like calculation of neutral oxygen vacancies was 0.8 eV off."}, "notes": ["Charges from +1 to −1 were calculated, in a supercell of 64 atoms whose images lie 10.1 Å apart. There, at one mean-value k-point, away from Γ, VASP relaxed eleven defect structures with PBEsol, and then, with r²SCAN, the best at each charge that the defect held. A relaxation stops, often at its first step in the second functional, once it is predicted to gain under 4 meV more in the first or 8 meV in the second, and that gain is counted. One that runs out of steps may have up to 50 meV left. The size correction (after Kumagai and Oba) uses a static permittivity of 10.7 to 12.7 by axis. Of two sites it is on the one that is lowest at a charge of +1, by 0.34 eV in PBEsol. Its other charges were started only there, and on another site its levels may differ.", "Only the nearest neighbours are listed, so longer bonds may be left out.", "The remaining notes are on the crystal's structure and ground state.", "r²SCAN binds monovalent Cu in oxides too weakly against divalent Cu and the metal, by about 0.1 eV for each Cu atom in our test against measurement. So it makes Cu₂O unstable against CuO and Cu, though the real one is stable.", "r²SCAN puts Cu's and Ag's filled d levels too high, so such a compound's gap is typically 0.8 to 1.5 eV too narrow, and can close."], "caution": "Some of these results are doubtful; see the notes after them.", "structure": {"cell": {"a": 4.998, "b": 5.058, "c": 5.294, "alpha": 63.7, "beta": 64.95, "gamma": 85.22}, "sites": [["Ag", "1a", 0, 0, 0], ["Ag", "1a", 0.1661, 0.7502, 0.5344], ["Cu", "1a", 0.3814, 0.6061, 0.9755], ["As", "1a", 0.7407, 0.3126, 0.4837], ["O", "1a", 0.0924, 0.2628, 0.2618], ["O", "1a", 0.5272, 0.9908, 0.6308], ["O", "1a", 0.6147, 0.5976, 0.2576], ["O", "1a", 0.753, 0.3794, 0.7667]], "relaxed_in": "r²SCAN", "starting_structure": "a calculated one from the Alexandria database"}, "values": {"host_band_gap_eV": 1.1, "stable_charges": [1, 0], "transition_levels": [{"charges": "+1/0", "above_valence_band_eV": 0.99, "below_conduction_band_eV": 0.11, "kind": "shallow donor"}], "formation_energy_with_fermi_level_at_valence_band_top_eV": {"+1": 1.31, "0": 2.3}, "formation_energy_with_fermi_level_in_mid_gap_eV": 1.86, "growth_for_these_energies": {"favours_the_defect": "most", "chemical_potentials_from_elements_at_0_K_eV": {"Sr": -7.49, "Ag": 0.0}, "in_equilibrium_with": ["the phases into which the crystal would decompose, in its place", "elemental Ag", "O₂ gas at 1000 K and 1 bar", "solid Ag₃AsO₄ (structure by analogy)", "solid SrAs₂O₆ from the Materials Project"]}}, "ground_state": {"method": "r²SCAN", "program": "our DFT code", "energy_above_hull_meV_per_atom": 71, "magnetic_order": "none"}, "notes_on_the_results": {"notes": ["Aligned by the mean electrostatic potential, HSE06's valence-band top lies 0.74 eV below r²SCAN's, and its conduction-band bottom 0.04 eV above r²SCAN's, whose gap is 0.31 eV with the supercell's settings. Unless it is said below, a deep level stays put while those edges move, so its depth changes by that edge's shift.", "The level (+1/0) is shallow: no deeper state of its electron was found by a search that began in PBEsol, and a hydrogen-like model with a calculated band mass of 1.1 free-electron masses binds it by roughly 0.11 eV.", "At a charge of +1, it has 7 O at 2.48 to 2.98 Å and 1 Cu at 3.02 Å, where Ag had 4 O at 2.39 to 2.59 Å and 1 Cu at 2.76 Å, and lies 0.3 Å off the site.", "These energies put the crystal 71 meV per atom above its competing phases of other formulas, so it is taken as level with them, which narrows the chemical potentials' range or fixes them.", "At a charge of −1 the extra electrons spread widely from each of the search's usual starting structures that settled in PBEsol, whose conduction band lies too low. So four distorted starting structures were relaxed again at a k-point where that band lies 0.56 eV higher. None gave a settled structure with those electrons localised in the gap. A DX centre isn't ruled out.", "O₂ is taken as no richer than at 1000 K and 1 bar, and all else is at 0 K. No growth is in equilibrium with so unstable a crystal. Its own atoms' chemical potentials are on average 0.07 eV higher than those that are used, and one element's may be many times that, which would shift the formation energies, but not the levels."]}, "run_times": {"this_property": ["Our DFT code, r²SCAN single point (8 atoms, 100 k-points): 7 s on 4 vCPUs (Intel Xeon 6975P-C).", "Our DFT code, HSE06 single point with band energies (8 atoms, 150 k-points, bands at 2 k-points): 2.1 min on 16 vCPUs (AMD EPYC).", "Our DFT code, r²SCAN single point with band energies (8 atoms, 180 k-points, bands at 4 k-points): 24 s on 4 vCPUs (Intel Xeon 6975P-C).", "Our DFT code, r²SCAN DFPT Γ-point phonons, permittivity and Born charges with their ground state (8 atoms, 216 k-points, further k-points of its own for the field's response): 1.9 min on 16 vCPUs (AMD EPYC).", "pydefect, finite-size charge corrections, 10 runs: 2 to 3 s each on 4 vCPUs, summing to 26 s.", "Its runs, timed or not, include those on the perfect crystal, and any on an element, but not those behind its hull of competing phases."]}}